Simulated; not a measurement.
{"material": "ZrO2 with Y on 12.5% of the cation sites and compensating vacancies on 3.12% of the O sites, as a (111) film at 0% biaxial strain", "series": ["ZrO2 with 2n Y on cation sites and n anion vacancies, in a cell of 32 formula units, as a (111) film at 0% strain: the number n changes", "Fluorite oxides with 4 Y on cation sites and 2 anion vacancies, in a cell of 32 formula units, as a (111) film at 0% strain: the host changes", "ZrO2 with 4 X on cation sites and 2 anion vacancies, in a cell of 32 formula units, as a (111) film at 0% strain: the element X changes", "ZrO2 with 4 Y on cation sites and 2 anion vacancies, in a cell of 32 formula units, as a (111) film: the strain changes"], "method": "Plane-wave PAW DFT in our DFT code, with static nuclei, in a neutral periodic cell of 32 formula units, Zr28Y4O62. Structures were searched with the learned potential PET-MAD, which also proposed the steps, and relaxed on r²SCAN+rVV10's forces at the k-point (¼, ¼, ¼). Values in r²SCAN, PBEsol and LDA are each relaxed again in that functional, on its own lattice, and HSE06's are single points on the r²SCAN+rVV10 structures. Energies, gaps and charges are taken on four k-points that include Γ, after a search for lower electronic states, which also tries spin in the main method, and in the others if the gap is narrow. A gap is between the last filled and the first empty level there, a defect's included. The smooth cutoff is centred at 570 eV, or 510 eV in HSE06. The film is a bulk cell with no surfaces, whose plane is held at this strain from the same composition's stress-free polar phase (positive is tensile). It can stretch and shear out of that plane. The polar phase's long axis is a, its polar and spacer layers alternate along b, and its polar axis is c. Space groups are those of the pure oxides. Each phase was tested for a plateau by relaxing its atoms further, towards 0.001 eV/Å, and then its cell if they moved, and any fall of over 0.5 meV per formula unit was kept. The cations are in one fixed quasi-random arrangement. Coordinations are Hoppe's effective ones, with their weighted bond lengths. PET-MAD tried each compensating vacancy or guest anion on each site in turn, separately in each stress-free phase. With several such vacancies that reaches only a few of their arrangements, so a phase's lowest one may lie several to tens of meV per formula unit under the one that is given. The search for the tetragonal phase leans against forms in which Hf and Zr lose their eighth bond, and of two searches for a sevenfold phase, one that keeps it whole is preferred to one that half collapses. Each rival phase is clamped to the same plane, in the lowest of the orientations that fit it best. The polar phase has the film's named orientation, and is listed again in its own lowest one, which is the fair match for its rivals. Lattices are in the first one's axes. The orientations that are tried follow the pure phase's shape and symmetry, so with dopants or vacancies an untried one can lie lower. Only a second search, over more orientations, found the monoclinic phase. The first search's cell relaxed to a structure nearer to the tetragonal phase, and ended 94.0 meV per formula unit lower in r²SCAN+rVV10. The other methods keep the main one's orientations, which needn't be their lowest, as the functionals differ in how far they favour a denser one. A phase that wasn't found may last in an orientation that fits less well. Two cells' levels are lined up by the mean electrostatic potential at their O atoms. There is no vibrational, surface or interface energy.", "known_errors": ["The checks against measurements give mean differences, for r²SCAN+rVV10 unless another method is named. Our marks were set beforehand. A value's is in brackets, and changes between compositions or stresses have to be within 50% of their size, with 80% going the right way.", "The polar phase's lattice constants, against measured ones of HfO2 with Ce, Y or Zr and of ZrO2: 0.6% off on 16 values (mark 1%). This met our marks.", "The HSE06 gap, against a film of Hf0.5Zr0.5O2: 6% too high on 1 value (mark 10%). This met our marks.", "The tetragonal phase's energy over the monoclinic's at 0 K, against the heats of that change in hot HfO2 and ZrO2: 28% too high on 2 values (mark 30%); the change is 98% off. This missed our marks.", "Whether the dopants with which one lab found a high remanent polarisation (Y, La, Sr, Ba, Nd, Sm and Er) favour polar over monoclinic HfO2, at 6.25%, more than those with a low one (Al, Ga, In, Mg, Co and Ni): 42 of 42 pairs go the right way. This met our marks. The order within either group wasn't tested.", "Which way HfO2's phases move with more Y, Sr, Ba, Mg or Ce, against experiment: 5 of 6 go the right way. This met our marks. The wrong one is Mg's.", "Other dopants weren't checked, nor the effects of vacancies or strain.", "VASP's r²SCAN+rVV10 differs by 6% on 23 energies (of 36 meV per formula unit on average).", "In undoped crystals, on 33 energies (of 47 meV per formula unit on average), the differences from the RPA are 6% for r²SCAN+rVV10, 33% for r²SCAN, 13% for PBEsol, 35% for LDA and 50% for HSE06.", "A doped cell's stress-free phases are searched twice, the second time harder. So a lower form may remain.", "Another quasi-random arrangement of the dopants changed 84 energies between phases by 24% on average, and 28 meV per formula unit at most."], "doubts": ["Some of these results are doubtful; see the notes after them."], "energy_over_the_polar_phase_meV_per_formula_unit": {"monoclinic (P2₁/c)": {"r²SCAN+rVV10": 58.7, "r²SCAN": 57.7, "PBEsol": 54.1, "LDA": 58.8, "HSE06": 59.9, "methods_agree_on_the_sign": "yes"}, "antipolar orthorhombic (Pbca)": {"r²SCAN+rVV10": -20.0, "r²SCAN": -16.7, "PBEsol": -16.4, "LDA": -21.4, "HSE06": -15.4, "methods_agree_on_the_sign": "yes"}, "tetragonal (P4₂/nmc)": {"r²SCAN+rVV10": -47.5, "r²SCAN": -38.5, "PBEsol": -43.3, "LDA": -64.2, "HSE06": -37.4, "methods_agree_on_the_sign": "yes"}, "best-oriented polar": {"r²SCAN+rVV10": 0.0, "r²SCAN": 0.0, "PBEsol": 0.0, "LDA": 0.0, "HSE06": 0.0, "methods_agree_on_the_sign": "too close to tell"}}, "lowest_of_these": {"r²SCAN+rVV10": "tetragonal", "r²SCAN": "tetragonal", "PBEsol": "tetragonal", "LDA": "tetragonal", "HSE06": "tetragonal"}, "changes": {"from": "ZrO2 with Y on 12.5% of the cation sites and compensating vacancies on 3.12% of the O sites, stress-free", "the monoclinic (P2₁/c) phase's energy over that of the polar phase in the film's named orientation, in meV per formula unit": {"r²SCAN+rVV10": 88.1, "r²SCAN": 100.2, "PBEsol": 97.1, "LDA": 90.0, "HSE06": 114.1, "methods_agree_on_the_sign": "yes", "note": "In the other case a lower cell wasn't counted."}, "the antipolar orthorhombic (Pbca) phase's energy over that of the polar phase in the film's named orientation, in meV per formula unit": {"r²SCAN+rVV10": -1.4, "r²SCAN": -1.6, "PBEsol": -1.4, "LDA": -0.7, "HSE06": -2.1, "methods_agree_on_the_sign": "too close to tell", "note": "In the other case a lower cell wasn't counted."}, "the tetragonal (P4₂/nmc) phase's energy over that of the polar phase in the film's named orientation, in meV per formula unit": {"methods_agree_on_the_sign": "yes", "note": "In the other case a lower cell wasn't counted."}, "the polar phase's gap, in eV": {"r²SCAN+rVV10": 0.0, "r²SCAN": 0.0, "PBEsol": -0.01, "LDA": 0.01, "HSE06": 0.0, "methods_agree_on_the_sign": "too close to tell", "note": "In the other case a lower cell wasn't counted."}, "the polar phase's last filled and first empty levels, in eV": {"HSE06": [0.0, 0.0]}}, "phases": {"polar orthorhombic (Pca2₁)": {"search": "PET-MAD relaxed 17 starts, of which 17 kept this phase, and r²SCAN+rVV10 refined 1.", "r²SCAN+rVV10": {"a_b_c_A": [5.28, 5.106, 5.16], "angles_deg": [89.9, 90.0, 90.0], "volume_per_cation_site_A3": 34.78, "by_element": {"Y": {"coordination": 6.8, "bond_A": 2.298, "bader_charge_e": 2.26}, "Zr": {"coordination": 6.5, "bond_A": 2.138, "bader_charge_e": 2.68}, "O": {"coordination": 3.3, "bond_A": 2.15, "bader_charge_e": -1.35}}, "mean_anion_shifts_from_fluorite_A": {"tetragonal_along_a": 0.312, "polar_along_c": 0.241, "antipolar_along_c": 0.234}, "mean_stress_in_the_plane_GPa": 0.6, "rms_shift_from_the_pure_phase_A": 0.16}, "r²SCAN": {"a_b_c_A": [5.294, 5.118, 5.173], "angles_deg": [89.9, 90.0, 90.0]}, "PBEsol": {"a_b_c_A": [5.265, 5.095, 5.147], "angles_deg": [89.9, 90.0, 90.0]}, "LDA": {"a_b_c_A": [5.217, 5.061, 5.108], "angles_deg": [89.9, 90.0, 90.0]}, "gap_eV": {"r²SCAN+rVV10": 3.87, "r²SCAN": 3.93, "PBEsol": 3.45, "LDA": 3.45, "HSE06": 4.96}, "lowest_sites_found": [{"what": "anion vacancy", "bonded_sites": ["Zr", "Zr", "Zr"], "nearest_dopant_A": 3.5, "nearest_vacancy_A": 7.0}, {"what": "anion vacancy", "bonded_sites": ["Zr", "Zr", "Zr"], "nearest_dopant_A": 4.4, "nearest_vacancy_A": 7.0}]}, "monoclinic (P2₁/c)": {"search": "PET-MAD relaxed 14 starts, of which 5 kept this phase, and r²SCAN+rVV10 refined 6.", "r²SCAN+rVV10": {"a_b_c_A": [5.136, 5.302, 5.007], "angles_deg": [89.3, 93.4, 89.4], "volume_per_cation_site_A3": 34.03, "by_element": {"Y": {"coordination": 6.7, "bond_A": 2.276, "bader_charge_e": 2.25}, "Zr": {"coordination": 6.4, "bond_A": 2.125, "bader_charge_e": 2.67}, "O": {"coordination": 3.3, "bond_A": 2.134, "bader_charge_e": -1.35}}, "mean_stress_in_the_plane_GPa": -6.6}, "r²SCAN": {"a_b_c_A": [5.16, 5.311, 5.018], "angles_deg": [89.4, 93.3, 89.3]}, "PBEsol": {"a_b_c_A": [5.124, 5.292, 4.991], "angles_deg": [89.3, 93.4, 89.4]}, "LDA": {"a_b_c_A": [5.07, 5.258, 4.955], "angles_deg": [89.3, 93.4, 89.4]}, "gap_eV": {"r²SCAN+rVV10": 4.14, "r²SCAN": 4.2, "PBEsol": 3.65, "LDA": 3.6, "HSE06": 5.23}, "last_filled_and_first_empty_levels'_shifts_from_the_polar_phase_eV": {"HSE06": [-0.15, 0.12]}, "lowest_sites_found": [{"what": "anion vacancy", "bonded_sites": ["Y", "Zr", "Zr"], "nearest_dopant_A": 2.1, "nearest_vacancy_A": 5.6}, {"what": "anion vacancy", "bonded_sites": ["Zr", "Zr", "Zr"], "nearest_dopant_A": 3.5, "nearest_vacancy_A": 5.6}]}, "antipolar orthorhombic (Pbca)": {"search": "PET-MAD relaxed 22 starts, of which 22 kept this phase, and r²SCAN+rVV10 refined 3.", "r²SCAN+rVV10": {"a_b_c_A": [5.257, 5.085, 5.153], "angles_deg": [90.2, 90.3, 90.5], "volume_per_cation_site_A3": 34.43, "by_element": {"Y": {"coordination": 6.8, "bond_A": 2.287, "bader_charge_e": 2.25}, "Zr": {"coordination": 6.6, "bond_A": 2.141, "bader_charge_e": 2.68}, "O": {"coordination": 3.4, "bond_A": 2.152, "bader_charge_e": -1.36}}, "mean_stress_in_the_plane_GPa": -0.3}, "r²SCAN": {"a_b_c_A": [5.268, 5.098, 5.166], "angles_deg": [90.2, 90.3, 90.5]}, "PBEsol": {"a_b_c_A": [5.242, 5.074, 5.139], "angles_deg": [90.2, 90.3, 90.5]}, "LDA": {"a_b_c_A": [5.188, 5.044, 5.104], "angles_deg": [90.1, 90.3, 90.5]}, "gap_eV": {"r²SCAN+rVV10": 4.14, "r²SCAN": 4.17, "PBEsol": 3.67, "LDA": 3.69, "HSE06": 5.24}, "last_filled_and_first_empty_levels'_shifts_from_the_polar_phase_eV": {"HSE06": [-0.07, 0.21]}, "lowest_sites_found": [{"what": "anion vacancy", "bonded_sites": ["Y", "Zr", "Zr"], "nearest_dopant_A": 2.0, "nearest_vacancy_A": 5.3}, {"what": "anion vacancy", "bonded_sites": ["Zr", "Zr", "Zr"], "nearest_dopant_A": 3.6, "nearest_vacancy_A": 5.3}]}, "tetragonal (P4₂/nmc)": {"search": "PET-MAD relaxed 19 starts, of which 19 kept this phase, and r²SCAN+rVV10 refined 4.", "r²SCAN+rVV10": {"a_b_c_A": [5.154, 5.147, 5.154], "angles_deg": [89.5, 91.4, 91.0], "volume_per_cation_site_A3": 34.16, "by_element": {"Y": {"coordination": 7.8, "bond_A": 2.341, "bader_charge_e": 2.27}, "Zr": {"coordination": 6.7, "bond_A": 2.154, "bader_charge_e": 2.69}, "O": {"coordination": 3.5, "bond_A": 2.173, "bader_charge_e": -1.36}}, "mean_stress_in_the_plane_GPa": 1.8, "rms_shift_from_the_pure_phase_A": 0.24, "share_of_Hf_and_Zr_with_eight_bonds_of_those_that_vacancies_allow": 0.71}, "r²SCAN": {"a_b_c_A": [5.165, 5.161, 5.168], "angles_deg": [89.4, 91.5, 91.0]}, "PBEsol": {"a_b_c_A": [5.139, 5.133, 5.138], "angles_deg": [89.5, 91.5, 91.0]}, "LDA": {"a_b_c_A": [5.101, 5.087, 5.092], "angles_deg": [89.8, 91.5, 91.0]}, "gap_eV": {"r²SCAN+rVV10": 4.36, "r²SCAN": 4.36, "PBEsol": 3.85, "LDA": 3.88, "HSE06": 5.51}, "last_filled_and_first_empty_levels'_shifts_from_the_polar_phase_eV": {"HSE06": [-0.07, 0.48]}, "lowest_sites_found": [{"what": "anion vacancy", "bonded_sites": ["Zr", "Zr", "Zr", "Zr"], "nearest_dopant_A": 4.2, "nearest_vacancy_A": 6.3}, {"what": "anion vacancy", "bonded_sites": ["Zr", "Zr", "Zr", "Zr"], "nearest_dopant_A": 4.2, "nearest_vacancy_A": 6.3}]}, "best-oriented polar": {"search": "PET-MAD relaxed 22 starts, of which 21 kept this phase, and r²SCAN+rVV10 refined 4.", "r²SCAN+rVV10": {"a_b_c_A": [5.28, 5.106, 5.16], "angles_deg": [89.9, 90.0, 90.0], "volume_per_cation_site_A3": 34.78, "by_element": {"Y": {"coordination": 6.8, "bond_A": 2.298, "bader_charge_e": 2.26}, "Zr": {"coordination": 6.5, "bond_A": 2.138, "bader_charge_e": 2.68}, "O": {"coordination": 3.3, "bond_A": 2.15, "bader_charge_e": -1.35}}, "mean_stress_in_the_plane_GPa": 0.6}, "r²SCAN": {"a_b_c_A": [5.294, 5.118, 5.173], "angles_deg": [89.9, 90.0, 90.0]}, "PBEsol": {"a_b_c_A": [5.265, 5.095, 5.147], "angles_deg": [89.9, 90.0, 90.0]}, "LDA": {"a_b_c_A": [5.217, 5.061, 5.108], "angles_deg": [89.9, 90.0, 90.0]}, "gap_eV": {"r²SCAN+rVV10": 3.87, "r²SCAN": 3.93, "PBEsol": 3.45, "LDA": 3.45, "HSE06": 4.96}, "last_filled_and_first_empty_levels'_shifts_from_the_polar_phase_eV": {"HSE06": [0.0, 0.0]}}, "non-polar orthorhombic (Pbcn)": {"not_found": "It wasn't found without stress, so it wasn't tried as a film."}}, "r²SCAN+rVV10_structure_of_the_polar_phase": {"cell_A": [[10.56, 0.009, 0.014], [-0.006, 10.212, 0.014], [-0.006, 0.009, 10.32]], "fractional_positions": {"Y": "0.0094 0.0057 0.0068; 0.2376 0.5095 0.2584; 0.5060 0.5114 0.5044; 0.4879 0.7454 0.7527", "Zr": "0.0190 0.0047 0.5002; 0.0042 0.2344 0.2563; 0.9874 0.2396 0.7526; 0.0146 0.5046 0.9991; 0.0101 0.5050 0.5043; 0.9842 0.7399 0.2507; 0.9830 0.7390 0.7522; 0.2392 0.0030 0.2498; 0.2343 0.0081 0.7509; 0.2658 0.2381 0.9984; 0.2700 0.2405 0.5012; 0.2340 0.5063 0.7529; 0.2617 0.7371 0.9992; 0.2455 0.7406 0.5178; 0.5138 0.0045 0.9971; 0.5290 0.0324 0.5060; 0.4829 0.2414 0.2416; 0.4847 0.2473 0.7524; 0.5181 0.5050 0.9950; 0.4865 0.7392 0.2311; 0.7346 0.0109 0.2481; 0.7364 0.0064 0.7442; 0.7561 0.2336 0.9835; 0.7728 0.2474 0.4931; 0.7254 0.5267 0.2604; 0.7358 0.5075 0.7451; 0.7665 0.7381 0.9926; 0.7635 0.7467 0.5018", "O": "0.1418 0.1417 0.1303; 0.1259 0.1412 0.3799; 0.1375 0.1389 0.6258; 0.1181 0.1453 0.8732; 0.0538 0.4028 0.1738; 0.1749 0.4036 0.4418; 0.0659 0.4049 0.6819; 0.1795 0.4045 0.9308; 0.1257 0.6484 0.1250; 0.1044 0.6422 0.3845; 0.1251 0.6363 0.6319; 0.1150 0.6384 0.8758; 0.0697 0.9087 0.1946; 0.1912 0.9078 0.4266; 0.0745 0.8970 0.6670; 0.1818 0.8977 0.9160; 0.3869 0.1016 0.1234; 0.3787 0.0920 0.3755; 0.3910 0.1178 0.6250; 0.3660 0.1029 0.8740; 0.3274 0.3373 0.1660; 0.4199 0.3409 0.4068; 0.3197 0.3439 0.6746; 0.4323 0.3385 0.9260; 0.3910 0.6021 0.1253; 0.3690 0.6625 0.3822; 0.3647 0.6087 0.6310; 0.3632 0.6002 0.8823; 0.3193 0.8395 0.1785; 0.3277 0.8615 0.6548; 0.4284 0.8392 0.9420; 0.6354 0.1371 0.1180; 0.6259 0.1520 0.3704; 0.6398 0.1530 0.6201; 0.6140 0.1380 0.8688; 0.5968 0.3956 0.1671; 0.6844 0.4080 0.4195; 0.5701 0.4087 0.6861; 0.6815 0.4009 0.9204; 0.6307 0.6452 0.1216; 0.6171 0.6525 0.3655; 0.6405 0.6435 0.6221; 0.6224 0.6334 0.8783; 0.5696 0.9093 0.1756; 0.6650 0.9061 0.4172; 0.5778 0.9185 0.6615; 0.6768 0.9006 0.9153; 0.8751 0.1492 0.1325; 0.8728 0.1035 0.3756; 0.8899 0.1073 0.6240; 0.8592 0.1074 0.8709; 0.9270 0.3485 0.4068; 0.8235 0.3455 0.6658; 0.9256 0.3398 0.9292; 0.8751 0.5992 0.1288; 0.8612 0.6128 0.3797; 0.8833 0.6093 0.6262; 0.8666 0.5994 0.8749; 0.8240 0.8532 0.1648; 0.9278 0.8457 0.4253; 0.8220 0.8450 0.6716; 0.9251 0.8324 0.9187"}}, "notes_on_the_results": {"doubts": ["Of two searches for the stress-free polar phase, before any neutral vacancy was added, the less distorted cell was kept, which lay 15% of the way to another phase or variant. The other, at 28%, was 20 meV per formula unit lower in r²SCAN+rVV10.", "The cell that is listed as the monoclinic phase is strongly distorted, and lies 28% of the way to the polar phase."]}, "run_times": ["one phase's search with PET-MAD, and its r²SCAN+rVV10 relaxations in our DFT code, 5 runs (94 atoms): 1,100 to 2,334 s each on 4 vCPUs (AMD EPYC).", "one phase's search with PET-MAD, and its r²SCAN+rVV10 relaxations in our DFT code, 5 runs (94 atoms): 1,841 to 5,815 s each on 8 vCPUs (AMD EPYC).", "tighter r²SCAN+rVV10 relaxations of the phases in our DFT code, 6 runs (94 atoms): 44 to 101 s each on 8 vCPUs (AMD EPYC 9755, Intel Xeon).", "one phase's r²SCAN+rVV10 relaxations in our DFT code as a clamped film, with starts and steps from PET-MAD, 6 runs (94 atoms): 178 to 604 s each on 8 vCPUs (AMD EPYC, AMD EPYC 9755, Intel Xeon).", "r²SCAN+rVV10 single points in our DFT code, with a search for lower electronic states and Bader charges (94 atoms): 1,162 s on 8 vCPUs (Intel Xeon).", "the phases, bands and saddle relaxed again in r²SCAN, in our DFT code, with steps from PET-MAD, 2 runs (94 atoms): 67 to 249 s each on 8 vCPUs (AMD EPYC, AMD EPYC 9755).", "tighter r²SCAN relaxations of the phases in our DFT code, 2 runs (94 atoms): 67 to 194 s each on 8 vCPUs (AMD EPYC, AMD EPYC 9755).", "r²SCAN single points in our DFT code, with a search for lower electronic states (94 atoms): 385 s on 8 vCPUs (Intel Xeon).", "the phases, bands and saddle relaxed again in PBEsol, in our DFT code, with steps from PET-MAD, 2 runs (94 atoms): 148 to 175 s each on 8 vCPUs (AMD EPYC 9755, Intel Xeon).", "tighter PBEsol relaxations of the phases in our DFT code, 2 runs (94 atoms): 42 to 163 s each on 8 vCPUs (AMD EPYC 9755, Intel Xeon).", "PBEsol single points in our DFT code, with a search for lower electronic states (94 atoms): 74 s on 8 vCPUs (AMD EPYC).", "the phases, bands and saddle relaxed again in LDA, in our DFT code, with steps from PET-MAD, 2 runs (94 atoms): 163 to 314 s each on 8 vCPUs (AMD EPYC 9755, Intel Xeon).", "tighter LDA relaxations of the phases in our DFT code, 2 runs (94 atoms): 41 to 158 s each on 8 vCPUs (AMD EPYC, AMD EPYC 9755).", "LDA single points in our DFT code, with a search for lower electronic states (94 atoms): 50 s on 8 vCPUs (AMD EPYC).", "HSE06 single points in our DFT code, with a search for lower electronic states, 2 runs (94 atoms): 36 to 44 s each on one H100."]}